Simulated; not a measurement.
{"formula": "PdCu3Zn4", "space_group": "I4/mmm", "property": "orbital make-up of the electronic states", "method": {"name": "r²SCAN, with Löwdin's projections of the states", "program": "our DFT code", "known_error": "In our tests on 61 crystals, our DFT code and VASP agreed within 0.05 eV on a centre and 1 point on a share nine times in ten, but another choice of orbitals often changes a share by 10 to 60% of itself, and typically moves a centre by 0.1 eV, or by 0.3 for an early metal's d and 0.7 for a metal's p."}, "notes": ["Our DFT code projects the states on free atoms' orbitals, made orthogonal by Löwdin's method, and our own script averages over energy, so counts and shares are approximate.", "A shell's centre is the mean energy of the middle 80% of its filled states, over all its element's atoms, and its marks are the means around their 10% and 90% points. Its count includes its share of the bonds, so a formally empty shell has one too.", "In our tests against measurement (in arXiv:1505.05245 and arXiv:2007.11150), r²SCAN put the d states of Zn and Cd 1.6 to 3.2 eV too high.", "Energies are from the Fermi level, and states are counted down to −12 eV, or −17 for Zn 3d. A shell may have gaps between its marks, so its centre is a mean and needn't be a level. Weight in a distant band can pull a mark far out, and the centre too.", "Densities of states are of both spins, and are converged to about 5%, except beside narrow peaks and in dips. Those at the Fermi level are averaged over about 0.1 eV, so beside a steep edge they take in its tail."], "caution": "Some of these results are doubtful; see the notes after them.", "values": {"filled_shells": {"Pd 4d": {"electrons_per_atom": 9.6, "centre_eV": -3.5, "lower_mark_eV": -5.7, "upper_mark_eV": -2.0}, "Cu 3d": {"electrons_per_atom": 9.8, "centre_eV": -3.29, "lower_mark_eV": -4.5, "upper_mark_eV": -2.4}, "Zn 3d": {"electrons_per_atom": 10.0, "centre_eV": -7.68, "lower_mark_eV": -8.1, "upper_mark_eV": -7.0}}, "states_at_the_fermi_level_per_eV_per_atom": 0.24, "mean_states_per_eV_per_atom_in_ranges_from_the_fermi_level": {"−1.5 to 0 eV": 0.31, "−0.3 to 0 eV": 0.27, "0 to 0.3 eV": 0.24, "0 to 1.5 eV": 0.23}, "shares_at_the_fermi_level_percent": {"Cu 3d": 11, "Pd 4d": 8, "Zn 3d": 1, "the rest": 79}, "states_at_the_fermi_level_per_eV_per_atom_of_its_element": {"Pd 4d": 0.16, "Cu 3d": 0.073, "Zn 3d": 0.006}}, "structure": {"cell": {"a": 3.916, "c": 13.442}, "sites": [["Pd", "2a", 0, 0, 0], ["Cu", "2b", 0, 0, 0.5], ["Cu", "4e", 0, 0, 0.2477], ["Zn", "8g", 0, 0.5, 0.1284]], "relaxed_in": "r²SCAN", "starting_structure": "a calculated one from the Alexandria database"}, "ground_state": {"method": "r²SCAN", "program": "our DFT code", "energy_above_hull_meV_per_atom": 11, "magnetic_order": "none"}, "notes_on_the_results": {"notes": ["Within 1.5 eV of the Fermi level the density of states, per eV and atom and averaged over about 0.1 eV, is highest (0.35) at −0.50 eV. Within 1.5 eV of the Fermi level it is lowest (0.19) at the upper end of that range.", "The rest of the states lies in shells that aren't named, such as most elements' outer s, or in no orbital, as between the atoms. At the Fermi level it is so large that the named shells are a poor description. Most metals' empty p shells aren't projected on, so their neighbours' counts and shares take in part of that weight."]}, "run_times": {"this_property": ["Our DFT code, r²SCAN single point with density of states (8 atoms, 10×10×10 k-mesh, 18×18×18 k-mesh for the density of states): 20 s on 16 vCPUs (AMD EPYC)."]}}